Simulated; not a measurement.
{"material": "amorphous Ta₂O₅", "defect": "S in place of Ta", "method": "These results are calculated by density functional theory, in the hybrid HSE06 unless a key names another functional. The film is modelled by 6 periodic cells, with no surface, which were chosen from 8 for a low energy and a wide gap. First the learned potential PET-MAD-S 1.6 quenched them from the melt at about 70 K/ps, with springs to keep hot anions from pairing. r²SCAN then aged each by keeping whichever of over 100 local disturbances lowered it, and r²SCAN+rVV10 relaxed it to zero stress. Plain r²SCAN then relaxed its atoms once more. Each site is a random Ta atom of a cell. The film only relaxes about the defect, and isn't melted or annealed with it, so an impurity that was there during growth may be bonded otherwise. Our plane-wave PAW DFT code relaxed each charge at fixed volume and spin, first in r²SCAN (500 eV) from distorted starts and from the neighbouring charges' structures, and then in HSE06 (450 eV) from the best of those, at Γ. Spin–orbit coupling and zero-point motion are left out. Charged cells have Kumagai and Oba's correction, and vertical levels that of Gake et al., both in our own code, with the film's dielectric constants from perturbation theory in r²SCAN, at Γ in one to three of its cells.", "known_error": "In our tests, mostly on vacancies, H and main-group guests in oxides and nitrides, a site's thermodynamic level in HSE06 moved by 0.05 eV in VASP at the same structures (root mean square), by 0.2 in a cell four times as large, and by 0.2 with 60% more starts, which moved a mean of six sites by 0.1. Most hardly moved, and a few by 1 eV or more. Those starts moved HSE06's vertical levels by 0.4 eV, and formation energies in both HSE06 and r²SCAN by 0.2, apart from two sites in Si₃N₄. Where we compared them, HSE06's gaps of such cells lay from about 1.5 eV under measured ones (SiO₂ and AlN) to about 1 over (Nb₂O₅), so whether a level near an edge is in a real film's gap isn't settled.", "check_against_measurements": "In HSE06, eleven vertical levels in amorphous oxides were 0.9 eV from measured absorption, photoemission and detrapping energies (root mean square), which misses our bar of 0.6, though an absorption also has the attraction that these leave out. The error in a change was 1.2 eV, against 2.1 for predicting none. HSE06's thermodynamic levels in two silicate glasses failed against redox potentials in melts: under 80% of pairs were in order, and changes were worse than predicting none. A melt compensates each charge and these cells don't, and the errors follow the defect's charge, by about 1 eV for each unit.", "definitions": "A level is the Fermi level at which two relaxed charges are equal in energy, whatever barrier lies between them. A vertical level keeps the atoms of its first charge, and has no attraction between electron and hole. Each method's edges are its own highest filled and lowest empty levels of the same cell with nothing added. They can be tail states, and they and the film's own traps can lie on the miscoordinated atoms that a fast quench leaves. U is the level at which a charge gains an electron less that at which it loses one. It is given only at sites where every carrier is on or beside the defect, and the spin on the S changes in both steps with no bond between anions made or broken, so its mean needn't be the difference of the mean levels. A carrier counts as spread if under about half of it lies in a sphere of 15 atoms' volume. So small a cell can't hold a shallow, hydrogen-like state. A state with no unpaired electron is spin-restricted. Each method has its own state of each charge, which is the lowest that it found, except that one with a spread carrier has to be 0.7 eV lower to count, and one with a carrier trapped elsewhere 0.5 eV. Charges that weren't tried can be lower, as the film itself can trap further carriers. A bond is any contact within 0.45 Å of the covalent radii's sum that no third atom bridges at over 80°. Formation energies have the Fermi level at the method's own valence edge, and exchange atoms with orthorhombic S₈ and bcc Ta. They leave out what the glass itself gained, where undoing the defect shows a gain. If the S held all the change, its formal valence would be the charge plus 5.", "charges_tried": ["+1", "0", "−1"], "sites": 6, "levels": [{"charges": "+1/0", "above_valence_edge_in_hse06_ev": {"mean": 4.32, "standard_deviation": 0.14, "sites": 6}, "below_conduction_edge_in_hse06_ev": {"mean": 0.57, "standard_deviation": 0.18, "sites": 6}, "above_valence_edge_by_site_in_hse06_ev": [4.45, 4.33, 4.47, 4.35, 4.22, 4.09], "above_valence_edge_where_all_carriers_are_on_or_beside_the_defect_in_hse06_ev": {"mean": 4.29, "standard_deviation": 0.14, "sites": 5}, "above_valence_edge_in_r2scan_ev": {"mean": 3.39, "standard_deviation": 0.31, "sites": 6}, "notes_on_hse06": ["At 1 of the 6 sites a carrier lies mainly on the film's atoms beyond the defect's first neighbours at charge 0, in a trap that the film has anyway or that the defect made."]}, {"charges": "0/−1", "above_valence_edge_in_hse06_ev": {"mean": 1.7, "standard_deviation": 0.15, "sites": 6}, "below_conduction_edge_in_hse06_ev": {"mean": 3.18, "standard_deviation": 0.2, "sites": 6}, "above_valence_edge_by_site_in_hse06_ev": [1.73, 1.69, 1.79, 1.59, 1.92, 1.48], "above_valence_edge_where_all_carriers_are_on_or_beside_the_defect_in_hse06_ev": {"mean": 1.69, "standard_deviation": 0.17, "sites": 5}, "above_valence_edge_in_r2scan_ev": {"mean": 0.94, "standard_deviation": 0.23, "sites": 6}, "notes_on_hse06": ["At 1 of the 6 sites a carrier lies mainly on the film's atoms beyond the defect's first neighbours at charge 0, in a trap that the film has anyway or that the defect made."]}, {"charges": "+1/−1", "above_valence_edge_in_hse06_ev": {"mean": 3.01, "standard_deviation": 0.12, "sites": 6}, "below_conduction_edge_in_hse06_ev": {"mean": 1.88, "standard_deviation": 0.17, "sites": 6}, "above_valence_edge_by_site_in_hse06_ev": [3.09, 3.01, 3.13, 2.97, 3.07, 2.78], "above_valence_edge_in_r2scan_ev": {"mean": 2.16, "standard_deviation": 0.13, "sites": 6}}], "vertical_levels": [{"from_charge": "0", "to_charge": "+1", "above_valence_edge_in_hse06_ev": {"mean": 0.11, "standard_deviation": 0.4, "sites": 5}, "below_conduction_edge_in_hse06_ev": {"mean": 4.78, "standard_deviation": 0.45, "sites": 5}, "above_valence_edge_by_site_in_hse06_ev": [null, -0.12, 0.36, -0.21, 0.69, -0.18], "notes_on_hse06": ["At 1 of the 6 sites there is no value, as a carrier lay away from the defect, the orbital nearest the gap wasn't the defect's, the changed state wasn't found on it, or a calculation failed. The mean leaves such sites out.", "At 3 of the 6 sites it lies within the valence band."]}, {"from_charge": "0", "to_charge": "−1", "above_valence_edge_in_hse06_ev": {"mean": 3.55, "standard_deviation": 0.21, "sites": 5}, "below_conduction_edge_in_hse06_ev": {"mean": 1.34, "standard_deviation": 0.2, "sites": 5}, "above_valence_edge_by_site_in_hse06_ev": [null, 3.43, 3.65, 3.7, 3.73, 3.25], "notes_on_hse06": ["At 1 of the 6 sites there is no value, as a carrier lay away from the defect, the orbital nearest the gap wasn't the defect's, the changed state wasn't found on it, or a calculation failed. The mean leaves such sites out."]}, {"from_charge": "−1", "to_charge": "0", "above_valence_edge_in_hse06_ev": {"mean": 0.32, "standard_deviation": 0.13, "sites": 4}, "below_conduction_edge_in_hse06_ev": {"mean": 4.53, "standard_deviation": 0.16, "sites": 4}, "above_valence_edge_by_site_in_hse06_ev": [null, 0.31, 0.43, null, 0.39, 0.14], "notes_on_hse06": ["At 2 of the 6 sites there is no value, as a carrier lay away from the defect, the orbital nearest the gap wasn't the defect's, the changed state wasn't found on it, or a calculation failed. The mean leaves such sites out."]}], "u_by_charge_in_hse06_ev": {"0": {"mean": -2.6, "standard_deviation": 0.17, "sites": 5}}, "states_in_hse06": [{"charge": "+1", "sites_where_it_is_the_lowest_of_the_charges_tried_somewhere_in_the_gap": 6, "sites_by_unpaired_electrons": {"0": 6}, "bonds_of_the_added_S": {"O": {"mean_number": 4.0, "mean_length_angstrom": 1.47}}, "formation_energy_in_r2scan_ev": {"mean": 5.37, "standard_deviation": 0.58, "sites": 6}}, {"charge": "0", "sites_by_where_its_carriers_lie": {"on or beside the defect": 5, "some trapped elsewhere in the film": 1}, "sites_where_it_is_the_lowest_of_the_charges_tried_somewhere_in_the_gap": 0, "sites_by_unpaired_electrons": {"1": 6}, "sites_by_element_with_most_spin": {"S": 5, "Ta": 1}, "the_guests_spin_and_bonds_are_of": "the 5 of these sites with no carrier elsewhere", "spin_on_the_added_S_where_the_state_has_unpaired_electrons": {"mean": 0.42, "standard_deviation": 0.03, "sites": 5}, "bonds_of_the_added_S": {"O": {"mean_number": 3.2, "mean_length_angstrom": 1.52}}, "formation_energy_in_r2scan_ev": {"mean": 8.75, "standard_deviation": 0.63, "sites": 6}}, {"charge": "−1", "sites_by_where_its_carriers_lie": {"on or beside the defect": 6}, "sites_where_it_is_the_lowest_of_the_charges_tried_somewhere_in_the_gap": 6, "sites_by_unpaired_electrons": {"0": 6}, "bonds_of_the_added_S": {"O": {"mean_number": 3.0, "mean_length_angstrom": 1.54}}, "formation_energy_in_r2scan_ev": {"mean": 9.69, "standard_deviation": 0.77, "sites": 6}}], "film": {"cells": 6, "atoms_in_a_cell": {"O": 75, "Ta": 30}, "atoms_of_all_its_cells_by_number_of_bonds_in_r2scan": {"O": {"2": 305, "3": 144, "4": 1}, "Ta": {"4": 2, "5": 50, "6": 109, "7": 18, "8": 1}}, "density_in_r2scan_rvv10_g_per_cm3": 7.66, "static_dielectric_constant_in_r2scan": 22.49, "electronic_dielectric_constant_in_r2scan": 4.44, "gap_in_hse06_ev": 4.88, "gap_in_r2scan_ev": 3.78, "cells_found_to_trap_one_hole_stably_with_nothing_added_in_hse06": "6 of 6", "level_of_that_hole_above_valence_edge_in_hse06_ev": {"mean": 1.01, "standard_deviation": 0.08, "sites": 6}, "cells_found_to_trap_one_electron_stably_with_nothing_added_in_hse06": "6 of 6", "level_of_that_electron_above_valence_edge_in_hse06_ev": {"mean": 4.6, "standard_deviation": 0.14, "sites": 6}}, "run_times": ["a batch of r²SCAN relaxations in our DFT code, 101 runs (105 atoms): 13 to 529 s each on 16 vCPUs (AMD EPYC, Intel Xeon).", "a batch of HSE06 relaxations in our DFT code, 33 runs (105 atoms): 47 to 298 s each on 16 vCPUs (AMD EPYC, Intel Xeon).", "a batch of HSE06 single points in our DFT code, 5 runs (105 atoms): 169 to 2,605 s each on 16 vCPUs (AMD EPYC)."]}